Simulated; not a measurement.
{"formula": "La3NiZn2", "space_group": "Pnma", "property": "relaxed structure and formation energy", "method": {"name": "r²SCAN", "program": "dft", "known_error": "On alloys and other crystals with few anions or none in our tests, it missed measured formation enthalpies by 0.05 eV per atom and volumes by 1.5% on average. Its competing phases and elements may have used any of our builds. Put on one zero, their energies agreed within 0.13 meV per atom in nine of ten, but about one magnetic run in fifty ended in another state."}, "notes": ["A learned potential took the relaxation's first steps, and DFT finished it. No distortion of lower symmetry was looked for, except any that an order of spins or orbitals brings, so the crystal may be unstable against one.", "The hull is built from a list of measured and predicted phases of these elements, in the same method. Most of those were relaxed by a learned potential and then loosely by DFT, which in a few left the potential's cell as it was.", "In our tests the cohesive energies of 22 transition metals missed by 0.4 eV per atom on average, and a compound carries its elements' errors in proportion.", "The states at the Fermi level are averaged over about 0.1 eV.", "A label such as La1 counts that element's sites, in the structure's order.", "The formation energy is relative to double hcp La, ferromagnetic fcc Ni and hcp Zn.", "Our list of phases has no other structure of this formula, so none was compared."], "structure": {"cell": {"a": 12.728, "b": 4.776, "c": 9.995}, "sites": [["La", "4c", 0.0555, 0.25, 0.0992], ["La", "4c", 0.2477, 0.25, 0.7738], ["La", "4c", 0.3946, 0.25, 0.0671], ["Ni", "4c", 0.1124, 0.25, 0.3618], ["Zn", "4c", 0.2926, 0.25, 0.4664], ["Zn", "4c", 0.4908, 0.25, 0.7856]], "relaxed_in": "r²SCAN", "before_relaxation": {"source": "a calculated one from the Alexandria database", "space_group": "Pnma", "cell": {"a": 12.72, "b": 4.749, "c": 10.199}, "sites": [["La", "4c", 0.0558, 0.25, 0.1025], ["La", "4c", 0.2456, 0.25, 0.7788], ["La", "4c", 0.3932, 0.25, 0.0657], ["Ni", "4c", 0.1128, 0.25, 0.3631], ["Zn", "4c", 0.2939, 0.25, 0.4748], ["Zn", "4c", 0.491, 0.25, 0.7878]]}}, "values": {"formation_energy_eV_per_atom": -0.299, "energy_above_hull_meV_per_atom": 13, "cohesive_energy_eV_per_atom": 3.53, "band_gap_eV": 0.0, "states_at_fermi_level_per_eV_per_atom": 0.81, "unenhanced_sommerfeld_coefficient_mJ_per_K2_per_mol_of_atoms": 1.91, "density_g_per_cm3": 6.63, "volume_Å3_per_atom": 25.32, "magnetic_order": "none", "dimensions_of_bonding": 3, "is_polar": false, "nearest_neighbours_Å": {"Ni–Zn": 2.52, "La–Ni": 2.72, "La–Zn": 3.07}, "neighbours": {"La1": "1 Ni at 2.72 Å, 5 Zn (2 at 3.09, 2 at 3.35 and 1 at 3.41 Å) and 5 La (2 at 3.41, 2 at 3.88 and 1 at 3.91 Å)", "La2": "5 Zn at 3.10 to 3.32 Å, 2 Ni at 3.11 Å and 5 La (1 at 3.48, 2 at 3.64 and 2 at 3.88 Å)", "La3": "3 Ni (1 at 2.86 and 2 at 3.15 Å), 5 Zn (1 at 3.07, 2 at 3.16 and 2 at 3.52 Å) and 6 La at 3.48 to 3.91 Å", "Ni": "3 Zn (1 at 2.52 and 2 at 2.83 Å) and 6 La at 2.72 to 3.15 Å", "Zn1": "1 Ni at 2.52 Å and 8 La at 3.11 to 3.52 Å", "Zn2": "2 Ni at 2.83 Å and 7 La at 3.07 to 3.32 Å"}, "lowest_mixture_of_other_formulas": [{"formula": "La11Ni4Zn9", "space_group": "Cmmm", "share_of_atoms": 0.727, "formation_energy_eV_per_atom": -0.332, "structure_is_from": "Alexandria"}, {"formula": "La7Ni3", "space_group": "P6_3mc", "share_of_atoms": 0.151, "formation_energy_eV_per_atom": -0.2, "structure_is_from": "the Materials Project"}, {"formula": "LaZn", "space_group": "Pm-3m", "share_of_atoms": 0.121, "formation_energy_eV_per_atom": -0.329, "structure_is_from": "the Materials Project"}], "energy_above_that_mixture_meV_per_atom": 13}, "notes_on_the_results": {"notes": ["No lower state came from starting with parallel or opposed spins."]}, "run_times": {"relaxation_and_ground_state": ["The learned potential PET-OMat, first guess at the structure, which DFT may not use (24 atoms): 8 s on 4 vCPUs (AMD EPYC).", "r²SCAN single point, 2 runs (24 atoms): 32 s (60 k-points, light settings) and 53 s (16 k-points, spin-polarised) on 4 vCPUs (Intel Xeon).", "r²SCAN single point, 24 runs: from 11 s (24 atoms, 72 k-points, light settings) to 6.7 min (48 atoms, 36 k-points, spin-polarised, light settings) on 16 vCPUs, summing to 24 min.", "r²SCAN relaxation (24 atoms, 72 k-points, 5 steps): 37 s on 16 vCPUs (Intel Xeon).", "r²SCAN single point with band energies (24 atoms, 72 k-points, bands at 102 k-points): 69 s on 16 vCPUs (Intel Xeon).", "Together these used 7.1 vCPU-hours."]}}